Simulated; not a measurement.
{"formula": "Hf2ON2", "space_group": "P1", "property": "point defect", "of": {"defect": "interstitial N"}, "method": {"name": "r²SCAN supercell at one k-point, searched from several starting structures in PBEsol, corrected for its size, and set against HSE06's band edges", "program": "VASP 6.6.1, with our DFT code for the band edges and the permittivity, and pydefect 0.10.1 for the correction"}, "notes": ["Charges from +3 to −3 were calculated, in a supercell of 80 atoms whose images lie 10.0 Å apart. There, at one mean-value k-point, away from Γ, VASP relaxed 33 defect structures with PBEsol, and then, with r²SCAN, the best at each charge that the defect held. A relaxation stops, often at its first step in the second functional, once it is predicted to gain under 4 meV more in the first or 8 meV in the second, and that gain is counted. One that runs out of steps may have up to 50 meV left. The size correction (after Kumagai and Oba) uses a static permittivity of 24 to 26 by axis.", "The remaining notes are on the crystal's structure and ground state.", "The gap in r²SCAN is typically 20 to 30% too narrow, by our tests."], "caution": "Some of these results are doubtful; see the notes after them.", "structure": {"cell": {"a": 8.684, "b": 8.703, "c": 8.708, "alpha": 109.33, "beta": 109.51, "gamma": 109.39}, "sites": [["Hf", "1a", 0, 0, 0], ["Hf", "1a", 0.0101, 0.5, 0.5016], ["Hf", "1a", 0.036, 0.2511, 0.7815], ["Hf", "1a", 0.2265, 0.4716, 0.2614], ["Hf", "1a", 0.2621, 0.2144, 0.4668], ["Hf", "1a", 0.2725, 0.7152, 0.9689], ["Hf", "1a", 0.3003, 0.0375, 0.7523], ["Hf", "1a", 0.4831, 0.7432, 0.7117], ["Hf", "1a", 0.5101, 0.001, 0.4894], ["Hf", "1a", 0.5303, 0.5073, 0.0077], ["Hf", "1a", 0.5488, 0.2533, 0.2856], ["Hf", "1a", 0.7275, 0.9585, 0.2493], ["Hf", "1a", 0.7551, 0.7825, 0.5299], ["Hf", "1a", 0.7696, 0.2968, 0.0369], ["Hf", "1a", 0.7929, 0.5306, 0.7409], ["Hf", "1a", 0.9803, 0.7546, 0.2206], ["O", "1a", 0.0552, 0.9895, 0.766], ["O", "1a", 0.0639, 0.7807, 0.0134], ["O", "1a", 0.2375, 0.7772, 0.7392], ["O", "1a", 0.2675, 0.2704, 0.7287], ["O", "1a", 0.2849, 0.238, 0.2262], ["O", "1a", 0.2885, 0.5127, 0.0482], ["O", "1a", 0.5558, 0.0291, 0.7769], ["O", "1a", 0.7884, 0.2304, 0.2672], ["N", "1a", 0.0089, 0.4627, 0.7349], ["N", "1a", 0.024, 0.5448, 0.2754], ["N", "1a", 0.2409, 0.9575, 0.475], ["N", "1a", 0.2532, 0.4657, 0.5156], ["N", "1a", 0.4645, 0.9669, 0.2257], ["N", "1a", 0.4765, 0.727, 0.45], ["N", "1a", 0.5003, 0.2602, 0.0321], ["N", "1a", 0.5177, 0.7343, 0.9622], ["N", "1a", 0.5436, 0.2743, 0.5446], ["N", "1a", 0.7433, 0.4907, 0.9544], ["N", "1a", 0.7447, 0.7663, 0.7746], ["N", "1a", 0.7518, 0.7271, 0.2706], ["N", "1a", 0.7752, 0.5336, 0.4843], ["N", "1a", 0.7886, 0.047, 0.5361], ["N", "1a", 0.9653, 0.2254, 0.984], ["N", "1a", 0.9786, 0.0157, 0.2351]], "relaxed_in": "r²SCAN", "starting_structure": "a calculated one from the Materials Project"}, "values": {"host_band_gap_eV": 3.16, "stable_charges": [3, 2, 1, 0, -1, -3], "further_charges_may_be_stable": true, "transition_levels": [{"charges": "+3/+2", "above_valence_band_eV": 0.66, "below_conduction_band_eV": 2.5}, {"charges": "+2/+1", "above_valence_band_eV": 0.85, "below_conduction_band_eV": 2.31}, {"charges": "+1/0", "above_valence_band_eV": 1.42, "below_conduction_band_eV": 1.74}, {"charges": "0/-1", "above_valence_band_eV": 1.61, "below_conduction_band_eV": 1.55}, {"charges": "-1/-3", "above_valence_band_eV": 1.7, "below_conduction_band_eV": 1.46}], "growth_for_these_energies": {"favours_the_defect": "most", "chemical_potentials_from_elements_at_0_K_eV": {"N": -1.03}, "in_equilibrium_with": ["N₂ gas at 1000 K and 1 bar"]}, "opposite_growth": {"chemical_potentials_from_elements_at_0_K_eV": {"N": -1.5}, "in_equilibrium_with": ["solid Hf₃N₄ from the Materials Project", "solid Hf₇N₈ from OQMD"], "adds_to_formation_energy_eV": 0.47}, "unpaired_electrons": {"+3": 0, "+2": 1, "+1": 0, "0": 1, "-1": 0, "-3": 0}, "capture_of_a_carrier": {"charge_before": -1, "captures": "hole", "zero_phonon_line_eV": 1.61, "relaxation_energy_eV": 1.04, "mean_phonon_energy_meV": null, "huang_rhys_factor": null, "classical_barrier_to_nonradiative_capture_eV": null, "emission_peak_if_radiative_eV": null, "emission_width_at_300_K_eV": null}}, "ground_state": {"method": "r²SCAN", "program": "our DFT code", "energy_above_hull_meV_per_atom": 6, "magnetic_order": "none"}, "notes_on_the_results": {"notes": ["Aligned by the mean electrostatic potential, HSE06's valence-band top lies 0.46 eV below r²SCAN's, and its conduction-band bottom 0.25 eV above r²SCAN's, whose gap is 2.45 eV with the supercell's settings. These values leave out spin–orbit coupling, which hardly changes the ground state's gap. Unless it is said below, a deep level stays put while those edges move, so its depth changes by that edge's shift.", "The level (−1/−3) takes more than one electron at once (negative U), and there the charge −2 lies 0.60 eV higher.", "At a charge of −3, it has 4 Hf at 2.05 to 2.14 Å and 2 O at 2.49 Å. At a charge of −1, it has 1 N at 1.44 Å. At a charge of 0, with one unpaired electron and 64% of the atoms' spin on two N, it has 1 N at 1.35 Å. At a charge of +1, it has 1 N at 1.26 Å, and one N atom has moved 0.7 Å away from it. At a charge of +2, with one unpaired electron and 68% of the atoms' spin on three N, it has 2 N at 1.40 Å.", "These energies put the crystal 3 meV per atom above its competing phases of other formulas, which is within the functional's error, so it is taken as level with them, which narrows the chemical potentials' range or fixes them. From its element at 0 K, whatever else that would form, it costs 1.03 eV less.", "At a charge of −1 the defect can capture a hole from the valence-band top, which frees 1.61 eV. The atoms then rearrange, by 23.8 amu^½ Å in mass-weighted distance, and give 1.04 eV to phonons, so the emission peaks at 0.57 eV. Of that relaxation, 0.19 eV is the correction for the cell's size, mostly for the ions' polarisation beyond it. The motion and its forces are only those within the cell. An atom moves by 1.5 Å or more, so that distance is too long if a like site lies nearer. By the forces that set off that motion, the phonons' mean energy is 46 meV, and so the Huang–Rhys factor is 23. That makes the band 0.51 eV wide at half its height in the cold, and 0.61 eV at 300 K. The two states' parabolas cross 0.08 eV up, which is the classical barrier to capture without light. Any error in HSE06's gap passes into these energies. One pair of parabolas doesn't describe so long a move, so the phonons' energy, the Huang–Rhys factor and the barrier can't be trusted. By these energies so much of what the capture frees goes to phonons that it would hardly give light, so its peak and width are only for information. The hole is taken from its band's edge, though by this method it first traps itself in this crystal, by perhaps 0.25 eV, which would lower the zero-phonon line by as much. In our tests in GaN, this method's emission peaks were 0.15 to 0.9 eV too low.", "The search stops at a charge of +3, though the defect has more electrons to lose. So a level may be missing, and the formation energy too high where the Fermi level is low.", "N₂ and O₂ are taken as no richer than at 1000 K and 1 bar, and all else is at 0 K. With the Fermi level less than 0.21 eV below the conduction-band bottom its energy is below zero, so it would form until it had pushed the Fermi level back.", "The charges +2 and 0 are stable by 0.10 eV at most, which is within this method's error, so they may not all be stable. Its structure at a charge of +3 isn't described here, and may differ by bonds that are broken or made. Each charge's spin was chosen at a k-point that splits degenerate levels, and in PBEsol unless another came close there, so a higher one may be the true one. Only its likeliest places were calculated, so a lower one may have been missed. Only the nearest neighbours are listed, so longer bonds may be left out. HSE06 often makes so wide a gap too narrow, by a few tenths of an eV or, in the widest, by over 2 eV, so levels may lie further from one edge or both than is given, and one just inside the true gap may be missed. The edges' error also passes into the formation energies of charged states, and of those with a shallow or localised carrier.", "The remaining notes are on the crystal's structure and ground state.", "The crystal lies 6 meV per atom above another structure of this formula, one from the Materials Project in space group P1 too but with its atoms arranged differently."], "on_the_method": {"known_error": "This sort of defect wasn't checked systematically, but donors' levels deeper than 0.1 eV were 0.4 eV from measured ones on average, and anion vacancies' 0.6 eV; formation energies were 0.5 eV off for Schottky and Frenkel pairs, nearly all in halides, and a like calculation of neutral oxygen vacancies was 0.8 eV off."}}, "run_times": {"this_property": ["Our DFT code, r²SCAN single point (40 atoms, 3×3×3 k-mesh): 17 s on 16 vCPUs (AMD EPYC).", "Our DFT code, HSE06 single point with band energies (40 atoms, 3×3×3 k-mesh, bands at 3 k-points): 11 min on 32 vCPUs (Intel Xeon).", "Our DFT code, r²SCAN single point with band energies (40 atoms, 48 k-points, bands at 4 k-points): 1.7 min on 16 vCPUs (Intel Xeon).", "Our DFT code, r²SCAN DFPT Γ-point phonons, permittivity and Born charges with their ground state (40 atoms, 3×3×3 k-mesh, further k-points of its own for the field's response): 9.5 min on 16 vCPUs (AMD EPYC).", "pydefect, finite-size charge corrections, 49 runs: 1 to 7 s each on 4 vCPUs, summing to 2.1 min.", "Its runs, timed or not, include those on the perfect crystal, and any on an element, but not those behind its hull of competing phases."]}}